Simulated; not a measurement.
{"material": "PtSe₂ on SnSb₂Te₄", "family": "stacked monolayers of unlike semiconductors", "design": {"first": "SnSb2Te4", "second": "PtSe2"}, "what": "The band offsets of one monolayer on another. The barrier for an electron is the second sheet's conduction edge less the first's, and for a hole the first's valence edge less the second's. Where a sheet's two faces are of different elements, the one named last faces the other sheet. A polar sheet's free structure may be given either way up. No sheet's stability was tested. Structures are Cartesian, in Å.", "method": "Each free sheet is relaxed in r²SCAN+rVV10 within its structure type, after a rough relaxation in PBEsol. Its band edges against the vacuum are HSE06's, with r²SCAN's shift by spin–orbit coupling. A slightly strained common cell, relaxed in r²SCAN+rVV10, adds the dipole that joining makes. It stands for a twisted or incommensurate stack, on which the spacing and binding depend. The sheets' mixing of states and screening of each other are left out, as are excitons, and an alloy is one ordered cell. All is in VASP, without spin polarisation.", "check_against_measurements": {"summary": "No barrier for electrons was scored against a measurement in this family. Five between dichalcogenides of Mo, W or Pt were missed by 0.07 eV on average (Baranowski 2017, Li 2021, Catanzaro 2023, Zhao 2024, Zhang 2025). The one that was found for another sheet, from MoS₂ into BN, is converted from two measurements for holes that disagree (Xing 2020, Huberich 2026), and the calculation is 1.3 eV under their mean. The barrier for holes failed its check, mostly through doubtful measurements that it missed by up to 2.8 eV, as from WSe₂ into SnS₂ (Zribi 2019). It was 0.4 to 0.5 eV too small into BN from three dichalcogenides (Ulstrup 2019, Sushko 2020, Magorrian 2022), and 0.4 too large from MoSe₂ into PbI₂ (Xiao 2020). From WS₂ into GaS it is 0.97 eV, against 0.58 for stoichiometric GaS and 0.92 for a sulphur-poor film (Lu 2021). The least change below is a guess from those misses. No binding energy was checked.", "properties": {"barrier for electrons": {"bar": "unchecked", "least_change_taken_as_resolved": "0.6 eV"}}, "failed": {"barrier for holes": "an error in a change of 1.12 eV, against a bar of 0.35 and 1.07 for predicting no change, mostly through three doubtful measurements among nine"}}, "caution": "Some of these results are doubtful; see the notes after them.", "first": {"name": "SnSb2Te4", "formula": "SnSb2Te4", "structure_type": "seven planes, like GeBi₂Te₄", "edges_against_the_facing_vacuum_eV": {"r2SCAN": {"valence": -5.018, "conduction": -4.162}, "HSE06": {"valence": -5.117, "conduction": -4.16}, "HSE06_with_spin_orbit_shift": {"valence": -5.003, "conduction": -4.419}}, "edges_in_this_cell's_zone": ["0.12 Å⁻¹ from Γ", "Γ"], "gap_eV": 0.585, "least_direct_gap_eV": 0.7, "vacuum_rise_from_far_to_facing_side_eV": 0.0, "before_relaxing": {"symbols": ["Sn", "Te", "Te", "Sb", "Sb", "Te", "Te"], "cell": [[4.36111, 0.0, 0.0], [-2.180555, 3.776832, 0.0], [0.0, 0.0, 25.060336]], "positions": [[0.0, 0.0, 12.530168], [0.0, 2.517888, 10.63714], [2.180555, 1.258944, 14.423196], [2.180555, 1.258944, 8.655442], [-0.0, 2.517888, 16.404894], [0.0, 0.0, 7.0], [0.0, 0.0, 18.060336]]}, "relaxed": {"symbols": ["Sn", "Te", "Te", "Sb", "Sb", "Te", "Te"], "cell": [[4.321106, 0.0, 0.0], [-2.160553, 3.742188, 0.0], [0.0, 0.0, 25.060537]], "positions": [[0.0, 0.0, 12.530268], [-0.0, 2.494792, 10.636823], [2.160553, 1.247396, 14.423714], [2.160553, 1.247396, 8.658553], [-0.0, 2.494792, 16.401983], [0.0, 0.0, 7.0], [0.0, 0.0, 18.060537]]}}, "second": {"name": "PtSe2", "formula": "PtSe2", "structure_type": "octahedra, like CdI₂", "edges_against_the_facing_vacuum_eV": {"r2SCAN": {"valence": -5.928, "conduction": -4.34}, "HSE06": {"valence": -6.099, "conduction": -4.167}, "HSE06_with_spin_orbit_shift": {"valence": -5.895, "conduction": -4.154}}, "edges_in_this_cell's_zone": ["Γ", "0.49 Å⁻¹ from Γ"], "gap_eV": 1.741, "least_direct_gap_eV": 2.075, "vacuum_rise_from_far_to_facing_side_eV": 0.0, "before_relaxing": {"symbols": ["Se", "Pt", "Se"], "cell": [[3.6608, 0.0, 0.0], [-1.8304, 3.170346, 0.0], [0.0, 0.0, 16.888908]], "positions": [[-0.0, 2.113564, 7.0], [0.0, 0.0, 8.444454], [1.8304, 1.056782, 9.888908]]}, "relaxed": {"symbols": ["Se", "Pt", "Se"], "cell": [[3.688999, 0.0, 0.0], [-1.844499, 3.194767, 0.0], [0.0, 0.0, 16.65252]], "positions": [[-0.0, 2.129845, 7.0], [-0.0, 0.0, 8.32626], [1.844499, 1.064922, 9.65252]]}}, "alignment": "type I, with both carriers lowest in SnSb₂Te₄", "barriers_from_first_into_second_eV": {"electron": 0.456, "hole": 0.7}, "stack": {"principal_strains": [[-0.0071, -0.0071], [0.0072, 0.0072]], "spacing_A": 3.429, "rigid_binding_meV_per_A2": 15.37, "rise_of_second_sheet_by_the_dipole_eV": 0.192, "before_relaxing": {"symbols": ["Sn", "Te", "Te", "Sb", "Sb", "Te", "Te", "Sn", "Te", "Te", "Sb", "Sb", "Te", "Te", "Sn", "Te", "Te", "Sb", "Sb", "Te", "Te", "Se", "Pt", "Se", "Se", "Pt", "Se", "Se", "Pt", "Se", "Se", "Pt", "Se"], "cell": [[7.431377, 0.0, 0.0], [3.715688, 6.435761, 0.0], [0.0, 0.0, 31.142057]], "positions": [[0.0, 0.0, 12.530268], [2.477126, 0.0, 10.636823], [4.954251, 4.290508, 14.423714], [4.954251, 4.290508, 8.658553], [2.477126, 0.0, 16.401983], [0.0, 0.0, 7.0], [0.0, 0.0, 18.060537], [3.715688, 2.145254, 12.530268], [6.192814, 2.145254, 10.636823], [4.954251, 0.0, 14.423714], [4.954251, 0.0, 8.658553], [6.192814, 2.145254, 16.401983], [3.715688, 2.145254, 7.0], [3.715688, 2.145254, 18.060537], [7.431377, 4.290508, 12.530268], [2.477125, 4.290508, 10.636823], [1.238563, 2.145254, 14.423714], [1.238563, 2.145254, 8.658553], [2.477125, 4.290508, 16.401983], [7.431377, 4.290508, 7.0], [7.431377, 4.290508, 18.060537], [4.025689, 2.315254, 24.142057], [2.167844, 3.387881, 22.815797], [2.167844, 1.242628, 21.489537], [7.741378, 2.315254, 24.142057], [5.883533, 3.387881, 22.815797], [5.883533, 1.242628, 21.489537], [5.883533, 5.533135, 24.142057], [0.31, 0.17, 22.815797], [4.025688, 4.460508, 21.489537], [9.599222, 5.533135, 24.142057], [4.025689, 0.17, 22.815797], [7.741377, 4.460508, 21.489537]]}, "relaxed": {"symbols": ["Sn", "Te", "Te", "Sb", "Sb", "Te", "Te", "Sn", "Te", "Te", "Sb", "Sb", "Te", "Te", "Sn", "Te", "Te", "Sb", "Sb", "Te", "Te", "Se", "Pt", "Se", "Se", "Pt", "Se", "Se", "Pt", "Se", "Se", "Pt", "Se"], "cell": [[7.431377, 0.0, 0.0], [3.715688, 6.435761, 0.0], [0.0, 0.0, 31.157813]], "positions": [[-0.000223, 0.000321, 12.550062], [2.477642, -0.000277, 10.653025], [4.952474, 4.294171, 14.446431], [4.955403, 4.290786, 8.666204], [2.472679, 0.004305, 16.429512], [0.000362, 0.000316, 7.000164], [0.002627, 0.004232, 18.11367], [3.715405, 2.144789, 12.549757], [6.192934, 2.145213, 10.653409], [4.9555, -0.004384, 14.442987], [4.954385, 0.000358, 8.666529], [6.189268, 2.141113, 16.429875], [3.71576, 2.145269, 7.000266], [3.72455, 2.147013, 18.119328], [7.432708, 4.291034, 12.551021], [9.908265, 4.290684, 10.654514], [1.238705, 2.145294, 14.444211], [1.23849, 2.145152, 8.666252], [9.917243, 4.290523, 16.428856], [7.431361, 4.290204, 7.0], [7.418291, 4.283311, 18.072607], [4.029353, 2.31816, 24.157813], [2.17125, 3.384681, 22.843591], [2.159011, 1.237159, 21.524422], [7.741112, 2.313132, 24.154704], [5.88314, 3.388307, 22.841505], [5.882305, 1.244503, 21.522404], [5.881235, 5.535738, 24.154749], [0.307028, 0.168322, 22.839055], [4.026828, 4.459099, 21.522235], [9.597282, 5.531427, 24.15569], [4.02541, 0.174073, 22.844178], [7.749755, 4.465116, 21.553292]]}}, "notes_on_the_results": {"warnings": ["One barrier is too near zero for this method to settle the type of alignment."]}, "run_times": ["r²SCAN+rVV10 relaxation of a free sheet in VASP, on 8×8 k-points (7 atoms): 630 s on 16 vCPUs (AMD EPYC).", "r²SCAN and HSE06 bands of a free sheet in VASP, on 12×12 k-points, 2 runs (3 to 7 atoms): 101 to 461 s each on 16 vCPUs (AMD EPYC).", "r²SCAN bands of a free sheet with spin–orbit coupling in VASP, on 24×24 k-points, 2 runs (3 to 7 atoms): 111 to 1,059 s each on 16 vCPUs (AMD EPYC, Intel Xeon).", "r²SCAN+rVV10 relaxation of a free sheet in VASP, on 9×9 k-points (3 atoms): 258 s on 16 vCPUs (Intel Xeon).", "r²SCAN+rVV10 search for the stack's spacing in VASP, on 3×3 k-points (33 atoms): 549 s on 16 vCPUs (Intel Xeon).", "r²SCAN+rVV10 relaxation of the stack in VASP, on 3×3 k-points (33 atoms): 973 s on 16 vCPUs (AMD EPYC).", "r²SCAN+rVV10 energy and dipole of the stack in VASP, on 3×3 k-points (33 atoms): 484 s on 16 vCPUs (AMD EPYC).", "r²SCAN+rVV10 energy and dipole of the stack's lower sheet in VASP, on 3×3 k-points (21 atoms): 242 s on 16 vCPUs (AMD EPYC).", "r²SCAN+rVV10 energy and dipole of the stack's upper sheet in VASP, on 3×3 k-points (12 atoms): 179 s on 16 vCPUs (AMD EPYC)."]}